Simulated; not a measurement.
{"formula": "Sr3SiO", "space_group": "Pnma", "property": "large polarons", "method": {"name": "r²SCAN+rVV10, by Fröhlich's model and Feynman's solution of it, from the band masses, the Born charges and the vibrations at Γ, with the response to a field in r²SCAN", "program": "dft", "known_error": "In our tests on six simple semiconductors and halides, the electrons' coupling lay within 20% of the value that follows from measurements in five (listed by Devreese, arXiv:cond-mat/0004497) and was half of it in CuCl (whose measured phonon we took from memory), and holes, edges of d or f bands and compounds of Pb, Bi or Po weren't tested."}, "notes": ["Masses are in electron masses, at the polar phonons' energy from each band edge, and α is the Fröhlich coupling. The model leaves out short-range forces, which can trap a carrier whatever its α."], "caution": "Some of these results are doubtful; see the notes after them.", "structure": {"cell": {"a": 7.099, "b": 10.044, "c": 7.103}, "sites": [["Sr", "4c", 0.0069, 0.25, 0.0559], ["Sr", "8d", 0.2235, 0.0289, 0.7233], ["Si", "4c", 0.4811, 0.25, -0.004], ["O", "4a", 0, 0, 0]], "relaxed_in": "r²SCAN+rVV10", "starting_structure": "a measured one from the Crystallography Open Database"}, "values": {"electron_frohlich_coupling": 0.469, "electron_polaron_binding_meV": 15, "electron_polaron_mass_m_e": 0.21, "hole_frohlich_coupling": 0.522, "hole_polaron_binding_meV": 17, "hole_polaron_mass_m_e": 0.28, "mean_longitudinal_polar_phonon_meV": 32}, "ground_state": {"method": "r²SCAN+rVV10", "program": "dft", "energy_above_hull_meV_per_atom": 0, "magnetic_order": "none"}, "notes_on_the_results": {"notes": ["ε∞ is 11.36 and ε₀ is 26.9, and 1/ε∞ − 1/ε₀, as a mean over directions, is 0.0509. The longitudinal polar modes that screen most lie between 23 and 40 meV.", "Electrons, at Γ: the conductivity mass is 0.19, and α uses ⟨√m⟩² = 0.20. Summed over the polar modes, α is 0.47, and with a mean phonon of 32 meV the length √(ħ/2mω) is 24.4 Å. The polaron is bound by 15.3 meV, and its mass is 0.21. With the band's anisotropy, the coupling adds to the polaron's mass, to first order, as α = 0.57 would in a round band. By direction and band, the masses run from about 0.081 to 0.54 or more, so one mass stands for them only roughly.", "Holes, at Γ: the conductivity mass is 0.25, and α uses ⟨√m⟩² = 0.25, over 2 bands. Summed over the polar modes, α is 0.52, and with a mean phonon of 32 meV the length √(ħ/2mω) is 21.9 Å. The polaron is bound by 17.0 meV, and its mass is 0.28. With the band's anisotropy, the coupling adds to the polaron's mass, to first order, as α = 0.59 would in a round band. By direction and band, the masses run from about 0.10 to 0.74 or more, so one mass stands for them only roughly.", "Each band within 0.12 eV of an edge is calculated out to 0.4 Å⁻¹ from it, and interpolated smoothly between the calculated directions. The conductivity mass is from the carriers' mean squared speed in those bands, by Boltzmann's weights. Their kT is set to two fifths of the phonons' energy, so that a parabolic band's current would be carried at that energy.", "For the coupling and the range of masses, a band is taken as a parabola in each direction, which understates α and the polaron's mass where it flattens further out. Where it doesn't reach the phonons' energy, the parabola is fitted where it comes nearest to that, and is rough. In the coupling, a split-off band counts by its Boltzmann factor at 300 K, or is left out if it's over 0.04 eV away and flat in some direction. A polaron's mass is the conductivity mass times the factor that Feynman's whole solution gives for the ellipsoid that best fits its band.", "With so narrow a calculated gap, ε∞ and a light band's mass can be far off, and the polarons' values with them.", "The remaining notes are on the crystal's structure and ground state.", "In r²SCAN+rVV10, a gap as narrow as this crystal's is often half the real one, or less."]}, "run_times": {"this_property": ["r²SCAN+rVV10 finite-difference Γ-point phonons with their ground state (20 atoms, 72 k-points): 32 min on 16 vCPUs (Intel Xeon).", "r²SCAN DFPT permittivity and Born charges with their ground state (20 atoms, 72 k-points, 480-point k-mesh for the field's response in a reduced basis): 20 min on 16 vCPUs (AMD EPYC).", "r²SCAN DFPT permittivity and Born charges with their ground state (20 atoms, 294 k-points, 1,960-point k-mesh for the field's response in a reduced basis): 18 min on 32 vCPUs (AMD EPYC).", "r²SCAN+rVV10 single point with band energies (20 atoms, 54 k-points, bands at 56 k-points): 33 s on 16 vCPUs (AMD EPYC).", "Together these used 24 vCPU-hours."]}}